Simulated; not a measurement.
{"material": "amorphous Hf₇₀La₂₃Y₇ oxynitride with 43% N", "nominal_atomic_percent": {"Hf": 27.75, "La": 9.12, "N": 25.95, "O": 34.4, "Y": 2.77}, "how_its_cells_were_made": "The learned potential PET-MAD-S 1.6 cooled 6 melts of about 100 atoms (starting temperature 4400 to 4500 K) at 98 to 300 K/ps, with its pressure corrected to DFT's, to 45% of their starting temperature, and then to 300 K in a few ps. VASP, in r²SCAN+rVV10 without spin, then relaxed each glass's atoms and volume at 0 K. Springs kept the hot anions from pairing. So fast a quench leaves more disorder than a real glass has, and the composition may really crystallise or unmix.", "cell": "Number 4 of 6. One cell's values scatter about the glass's.", "atoms_in_the_cell": {"Hf": 28, "La": 10, "N": 26, "O": 35, "Y": 2}, "structure": {"method": "A learned potential's quench, last relaxed in r²SCAN+rVV10 by our DFT code.", "cubic_cell_side_angstrom": 11.242, "positions_angstrom": {"Hf": [[0.67, 5.01, 9.58], [5.94, 4.69, 10.33], [1.87, 2.71, 6.46], [3.33, 1.42, 3.44], [8.06, 10.89, 7.34], [8.69, 8.69, 2.55], [3.11, 9.03, 2.66], [8.87, 7.69, 5.8], [10.34, 5.92, 3.23], [8.94, 5.6, 8.96], [1.27, 7.47, 4.53], [3.65, 7.75, 10.48], [5.5, 1.52, 6.54], [8.62, 0.91, 3.93], [6.93, 4.78, 6.69], [6.03, 9.93, 1.33], [0.31, 2.62, 3.76], [6.12, 7.96, 7.54], [0.04, 10.3, 2.78], [10.11, 4.64, 6.14], [8.69, 2.31, 8.99], [5.25, 7.43, 4.4], [9.0, 0.41, 0.98], [6.77, 6.44, 1.3], [6.1, 10.38, 4.47], [0.57, 2.1, 0.7], [3.05, 10.75, 0.06], [5.76, 11.04, 9.41]], "La": [[0.48, 8.05, 0.36], [5.76, 2.11, 0.93], [11.08, 0.06, 6.06], [0.4, 7.98, 8.09], [3.41, 5.78, 7.51], [3.18, 10.06, 6.37], [8.93, 4.04, 0.74], [8.47, 8.55, 10.27], [3.12, 2.48, 9.42], [2.91, 4.67, 1.41]], "N": [[4.31, 3.64, 11.01], [10.54, 6.66, 5.23], [5.48, 8.99, 5.92], [1.87, 2.49, 2.31], [8.83, 6.52, 2.03], [5.13, 9.07, 3.04], [7.27, 8.46, 1.04], [4.72, 9.56, 10.95], [9.62, 0.71, 7.98], [10.55, 1.04, 2.37], [8.57, 3.92, 7.59], [7.91, 6.77, 7.37], [9.88, 9.82, 1.16], [1.21, 3.85, 11.14], [1.65, 9.48, 4.14], [6.97, 9.51, 8.59], [7.45, 10.76, 2.71], [0.62, 3.97, 5.37], [6.85, 1.16, 8.25], [1.71, 1.36, 4.88], [7.66, 6.06, 10.47], [6.68, 4.37, 1.25], [9.96, 1.5, 10.8], [4.58, 0.43, 4.95], [7.38, 0.39, 5.54], [2.04, 6.55, 9.68]], "O": [[4.45, 7.66, 8.56], [2.12, 9.33, 10.2], [9.94, 2.03, 4.98], [1.13, 1.53, 7.8], [6.22, 3.23, 5.64], [9.78, 10.4, 4.19], [4.4, 0.14, 7.89], [4.64, 2.89, 3.01], [3.84, 2.76, 6.92], [5.44, 6.25, 6.09], [1.66, 0.96, 10.72], [7.09, 0.03, 11.18], [4.4, 0.9, 10.56], [10.77, 5.61, 7.76], [10.6, 9.31, 9.73], [4.99, 6.4, 0.03], [2.07, 7.46, 6.4], [1.63, 10.07, 1.48], [9.91, 4.0, 9.8], [10.43, 6.64, 10.06], [1.84, 4.16, 8.15], [8.33, 5.02, 4.99], [10.46, 4.01, 2.62], [7.26, 3.02, 10.31], [3.31, 7.32, 3.96], [7.64, 8.24, 4.33], [10.78, 8.19, 2.97], [3.86, 0.01, 2.0], [1.07, 6.15, 2.91], [5.96, 6.06, 3.17], [1.11, 10.08, 7.52], [2.78, 7.69, 1.18], [5.63, 4.77, 8.32], [7.88, 2.25, 2.53], [9.46, 9.28, 6.78]], "Y": [[0.1, 0.07, 9.32], [6.65, 3.98, 3.52]]}}, "density": {"method": "The volume that VASP's r²SCAN+rVV10 gave after the learned potential's quench.", "known_error": "It was 4% from the measured density (root mean square) in 45 oxide glasses and dense films.", "g_per_cm3": 8.75}, "thermal_conductivity": {"method": "Calculated by the harmonic theory of Allen and Feldman, in r²SCAN+rVV10 without spin, by our plane-wave PAW DFT code. That relaxed the cell's atoms again at its volume, to 0.003 eV/Å, and found its force constants by perturbation theory, at 500 eV and Γ. They were interpolated to 4×4×4 wavevectors, with the long-ranged forces of the Born charges. A mode's diffusivity sums its couplings to the others by the heat flux, and we gave that sum's delta function a Gaussian's standard deviation of 0.98 meV, which is four spacings of the lower half of the modes. The modes have Bose–Einstein statistics, and the structure is frozen at every temperature. Anharmonicity, the long free paths of sound waves, any electrons' heat and a film's interfaces are left out.", "known_error": "It usually reads low, and it failed its check on films. For about 55 bulk oxide glasses at room temperature, it gave a median 0.8 of the measured value, and 0.65 to 1.1 for eight in ten. About a quarter of those were measured as diffusivities, which we multiplied by our own heat capacities. For 19 oxide and nitride films the median was 0.8 too, but that range was 0.5 to 1.6, and it predicted the changes between one laboratory's films no better than assuming none. In–Zn and In–Ga–Zn oxides read 0.45 to 0.75, and no oxide of Hf or Zr could be checked. Other temperatures are nearly unchecked, and the cold values can be much lower still, as Si₃N₄'s was at 100 K.", "cautions": ["Some of these results are doubtful; see the notes after them."], "at_300_k_w_per_m_k": 0.791, "along_x_y_and_z_at_300_k_w_per_m_k": [0.79, 0.738, 0.845], "by_temperature_w_per_m_k": {"100 K": 0.417, "150 K": 0.557, "200 K": 0.662, "250 K": 0.737, "300 K": 0.791, "400 K": 0.858, "500 K": 0.894, "600 K": 0.916}, "notes_on_the_results": {"cautions": ["In this cell, some interpolated modes away from Γ are imaginary, and are left out."]}}, "dielectric_response": {"method": "Perturbation theory in r²SCAN+rVV10 by our DFT code, on a shifted 2×2×2 mesh, with the ions' part from the harmonic modes at Γ. One soft mode can dominate that part in a cell.", "known_error": "These weren't themselves checked against measurements. In 356 oxide cells both constants were a median 2% above those of a method in VASP, whose static constant erred by about 25% against measured oxides. That one was 1.6 to 1.8 times too high for five of nine films with much La or Zr, and only 0.4 to 0.6 of the four highest measured constants, those of Nb₂O₅, SrTa₂O₆, LaLuO₃ and a bismuth borate.", "electronic_dielectric_constant": 5.67, "static_dielectric_constant": 27.8, "mean_born_charges_e": {"Hf": 4.72, "La": 4.2, "N": -3.35, "O": -2.73, "Y": 4.16}}, "notes_on_the_results": {"remarks": ["3 of the 6 melts showed Bragg peaks at first, and ended amorphous only when cooled again, faster."]}, "run_times": ["r²SCAN+rVV10 relaxation, perturbation theory with a field and Allen–Feldman sums in our DFT code (101 atoms): 617 s on 16 vCPUs (AMD EPYC)."]}